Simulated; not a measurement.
{"formula": "Al2O3", "space_group": "Ia-3", "property": "band gap under pressure", "method": {"name": "r²SCAN, from cells of slightly less and more volume with the shape and atoms relaxed, at 0 K", "program": "dft", "known_error": "In our tests of r²SCAN on nine mostly stiff crystals without moments, the gap's dE/d ln V was on average 1.0 eV from the measured one and its dE/dP 7 meV per GPa, though a soft crystal's error per GPa can be many times that."}, "notes": ["The remaining notes are on the crystal's structure and ground state.", "The gap in r²SCAN is typically 20 to 30% too narrow, by our tests."], "structure": {"cell": {"a": 8.886}, "sites": [["Al", "8a", 0, 0, 0], ["Al", "24d", 0.2877, 0, 0.25], ["O", "48e", 0.0903, 0.1391, 0.6361]], "relaxed_in": "r²SCAN", "starting_structure": "a calculated one from the Alexandria database"}, "values": {"gap_slope_with_pressure_meV_per_GPa": 40.6, "gap_slope_with_log_volume_eV": -9.54, "least_direct_gap_slope_with_log_volume_eV": -9.19, "hydrostatic_bulk_modulus_GPa": 235}, "measured": ["Measured on Al2O3 (corundum, R-3c): bulk modulus 250 GPa.", "Measured on Al2O3 (corundum (α), R-3c): bulk modulus 254 GPa (300 K, ruby, 0.05 mol% Cr3+, to 9 GPa).", "Measured on Al2O3 (phase not stated): bulk modulus 252.1 GPa (adiabatic, ultrasonic)."], "ground_state": {"method": "r²SCAN", "program": "dft", "energy_above_hull_meV_per_atom": 40, "band_gap_eV": 6.31, "magnetic_order": "none"}, "notes_on_the_results": {"notes": ["With 2% less and more volume (steps of 0.02 in ln V), and the shape and atoms relaxed, the pressure changes by +4.89 and −4.51 GPa, which is a bulk modulus of 235 GPa.", "The r²SCAN gap changes by +193 meV when squeezed and by −189 meV when stretched, so dE/d ln V is −9.54 eV and dE/dP is 40.6 meV per GPa.", "The least direct gap changes by +185 meV when squeezed and by −182 meV when stretched, so its dE/d ln V is −9.19 eV and its dE/dP is 39.1 meV per GPa.", "The remaining notes are on the crystal's structure and ground state.", "The crystal lies 40 meV per atom above another structure of this formula, a measured one (COD 2300448) in space group R-3c."]}, "run_times": {"this_property": ["r²SCAN relaxation in a fixed cell, 3 runs (40 atoms, 5×5×5 k-mesh): from 8 s (1 step) to 15 s (4 steps) on 16 vCPUs (AMD EPYC), summing to 35 s.", "r²SCAN single point with band energies, 3 runs (40 atoms, 3×3×3 k-mesh, bands at 10 k-points): 11 to 12 s each on 4 vCPUs (AMD EPYC), summing to 35 s.", "Together these used 12 vCPU-minutes."]}}